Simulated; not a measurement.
{"formula": "SrRh2P2", "space_group": "I4/mmm", "property": "surface energy and work function", "of": {"face": "(1 0 1)", "termination": "P, with Rh at 0.40 Å beneath it as cut"}, "method": {"name": "r²SCAN on a slab", "program": "dft", "known_error": "In our r²SCAN tests, work functions were 0.2 eV too low on average and up to 0.7 (37 faces of 16 crystals), and five elements' mean surface energies within 21% of measurement; compounds' are untested."}, "notes": ["Those differ slightly, which adds to the error of any difference between the runs, and can by itself fail a check.", "The surface stress is rough: in our test on one face of a metal, it went from 0.8 to 1.9 N/m with the mesh and the thickness.", "The cut breaks 16.2 Sr–P (3.26 Å), 8.1 Rh–P (2.35 Å) and 8.1 Rh–Rh (2.78 Å) bonds per nm², for the two new faces together.", "The slab is bare and stoichiometric. A learned potential (PET-OMat) chose its cut and starting positions, from which r²SCAN relaxed it. A reconstruction may have been missed, and no other thickness was tried.", "The remaining notes are on the crystal's structure and ground state.", "A real form can lie above another if it is made at high pressure or temperature. DFT can also misrank two forms, as r²SCAN puts rutile above anatase, and hcp Co above bcc."], "values": {"surface_energy_J_per_m2": 0.97, "work_function_eV": 4.42, "tensile_surface_stress_averaged_over_directions_N_per_m": 0.7, "outer_atoms_move_out_from_slab_middle_A": {"P": 0.02}}, "structure": {"cell": {"a": 3.927, "c": 11.966}, "sites": [["Sr", "2a", 0, 0, 0], ["Rh", "4d", 0, 0.5, 0.25], ["P", "4e", 0, 0, 0.3574]], "relaxed_in": "r²SCAN", "starting_structure": "a calculated one from the Materials Project", "slab": {"atoms": 20, "thickness_A": 14.9, "surface_cell": {"a": 3.93, "b": 6.6, "gamma": 107.3}}}, "ground_state": {"method": "r²SCAN", "program": "dft", "energy_above_hull_meV_per_atom": 50, "magnetic_order": "none"}, "notes_on_the_results": {"notes": ["The remaining notes are on the crystal's structure and ground state.", "The crystal lies 50 meV per atom above another structure of this formula, one built by analogy with a form of SrIr₂P₂, in space group P3_221."]}, "run_times": {"this_property": ["The learned potential PET-OMat, first guess at the structure, which DFT may not use (5 atoms): 7 s on 4 vCPUs (Intel Xeon).", "The learned potential PET-OMat, screening and relaxations of candidate slabs, 3 runs (at most 112 atoms): from 36 s (1 face) to 3.2 min (12 faces) on 16 vCPUs (AMD EPYC), summing to 4.5 min.", "r²SCAN relaxation in a fixed cell, 5 runs (cell with vacuum): from 18 s (15 atoms, 100 k-points, 4 steps) to 82 s (30 atoms, 50 k-points, 4 steps) on 16 vCPUs (AMD EPYC), summing to 4.1 min.", "r²SCAN single point, 4 runs: from 37 s (5 atoms, 2,156 k-points) to 72 s (5 atoms, 2,268 k-points) on 4 vCPUs (AMD EPYC), summing to 3.9 min.", "r²SCAN single point, 5 runs: from 25 s (10 atoms, 1,100 k-points) to 92 s (40 atoms, 63 k-points, cell with vacuum) on 16 vCPUs (AMD EPYC), summing to 4.8 min.", "r²SCAN single point (30 atoms, 100 k-points, cell with vacuum): 91 s on 16 vCPUs (AMD EPYC).", "Together these used 4.2 vCPU-hours.", "These runs were for 5 cuts of its faces together."]}}